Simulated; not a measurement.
{"formula": "NpI2Cl5", "space_group": "P-1", "property": "effective masses", "method": {"name": "r²SCAN+rVV10 without spin–orbit coupling or phonons, as the bare bands' conductivity masses, averaged over each edge's carriers at 300 K", "program": "The DFT code and BoltzTraP2 26.3.1"}, "notes": ["A carrier's mass is the harmonic mean over directions.", "The distance to the next band is the least at one k-point, among the states within 0.1 eV of the edge.", "A density-of-states mass is that of one band with both spins which would hold as many carriers.", "The moments are held in their order, which a real crystal may have lost at 300 K. Another order, even of nearly the same energy, can halve or double a heavy mass.", "Values are capped at 50 mₑ. A heavier mass is only rough, and the interpolation's noise can make it far too light.", "In reality an actinide's 5f bands are much changed by spin–orbit coupling and by correlation, which are left out, so the figures for any edge that is made of them are only a rough guide.", "Coordinates of k are in the reciprocal axes of the conventional cell.", "The remaining notes are on the crystal's structure and ground state.", "A partly filled 5f shell has several states in r²SCAN, and a calculation can end in one that is up to 0.1 eV per atom above the lowest, with another gap and another ranking of the magnetic orders. An order of the 5f electrons can distort a crystal far more here than it really does: in our tests it strained a cubic one by 3.5%.", "The ground state's moments on neptunium are the spins alone, without the orbital moments that spin–orbit coupling brings. The real moments on neptunium, and their order, may be quite different, or they may vanish.", "r²SCAN puts the filled 5f levels of neptunium too high and the empty ones too low, so the real gap may be much wider than r²SCAN's, as it was by 1.5 to 2 eV in our tests of three dioxides.", "r²SCAN+rVV10 can choose the wrong magnetic order, or give one to a crystal that really has none."], "caution": "Some of these results are doubtful; see the notes after them.", "values": {"electron_mass_mₑ": 0.74, "electron_masses_by_direction_mₑ": {"at 8° from [101]": 0.28, "along [110]": 2.1, "at 3° from [1−1−1]": "over 50"}, "electron_density_of_states_mass_mₑ": 2.0, "effective_density_of_conduction_states_at_300_K_per_cm3": 7.1e+19, "conduction_bottom_at": "zone-boundary point k = (0, 0, 0.5)", "distance_to_the_next_conduction_band_of_its_spin_eV": 1.34, "distance_to_the_conduction_bottom_of_the_other_spin_eV": 0.03, "hole_mass_mₑ": 26, "hole_masses_by_direction_mₑ": {"at 6° from [110]": 12, "at 16° from [101]": 40, "at 9° from [1−1−1]": "over 50"}, "hole_density_of_states_mass_mₑ": 8.8, "effective_density_of_valence_states_at_300_K_per_cm3": 6.6e+20, "valence_top_at": "zone-boundary point k = (0, 0.5, 0)", "distance_to_the_next_valence_band_of_its_spin_eV": 0.1, "distance_to_the_valence_top_of_the_other_spin_eV": 0.06}, "structure": {"cell": {"a": 7.676, "b": 8.597, "c": 9.069, "alpha": 92.26, "beta": 108.33, "gamma": 106.9}, "sites": [["Np", "1a", 0, 0, 0], ["Np", "1f", 0.5, 0, 0.5], ["I", "2i", 0.0972, 0.4157, 0.6361], ["I", "2i", 0.3927, 0.6412, 0.8596], ["Cl", "2i", 0.0833, 0.2604, 0.1804], ["Cl", "2i", 0.1772, 0.8921, 0.5564], ["Cl", "2i", 0.2403, 0.1614, 0.8648], ["Cl", "2i", 0.3036, 0.9236, 0.1864], ["Cl", "2i", 0.4911, 0.2904, 0.5263]], "relaxed_in": "r²SCAN+rVV10", "starting_structure": "a calculated one from the Alexandria database"}, "ground_state": {"method": "r²SCAN+rVV10", "program": "dft", "energy_above_hull_meV_per_atom": 65, "magnetic_order": "ferrimagnetic"}, "notes_on_the_results": {"notes": ["Electrons, whose edge lies at the zone-boundary point k = (0, 0, 0.5): 0.28 mₑ at 8° from [101], 2.07 along [110] and 130 at 3° from [1−1−1], with a harmonic mean of 0.74. Their density-of-states mass, that of one band with both spins which would hold as many carriers as all their valleys do, is 1.99 mₑ. At the edge's own wavevector, the next band of its spin lies 1.48 eV higher. Among the states within 0.1 eV of the edge, that vertical distance falls to about 1.34 eV. The other spin's edge lies about 0.03 eV higher.", "Holes, whose edge lies at the zone-boundary point k = (0, 0.5, 0): 12.1 mₑ at 6° from [110], 40.5 at 16° from [101] and 130 at 9° from [1−1−1], with a harmonic mean of 26.1. Their density-of-states mass, that of one band with both spins which would hold as many carriers as all their valleys do, is 8.85 mₑ. At the edge's own wavevector, the next band of its spin lies 0.11 eV lower. Among the states within 0.1 eV of the edge, that vertical distance falls to about 0.10 eV. The other spin's edge lies about 0.06 eV lower.", "The gap of these bands, 0.11 eV, is well under HSE06's, 0.80, so a light band's mass is probably too light.", "The remaining notes are on the crystal's structure and ground state.", "The crystal's relaxation began in space group C2/m with 8 atoms in the primitive cell, and didn't keep that symmetry.", "Its opposed Np moments are equal, as in an antiferromagnet, and it counts as ferrimagnetic only because no symmetry relates their sites.", "Against the structure on which the magnetic orders were first compared, the lowest one's relaxation strains the crystal by up to 13.5% and shifts atoms by up to 1.48 Å."], "on_the_method": {"known_error": "We have no test on magnets or on bands as narrow as its holes', whose masses depend strongly on the functional, and whose real carriers often hop as small polarons."}}, "run_times": {"this_property": ["r²SCAN+rVV10 single point with band energies, 5 runs (16 atoms, 210 k-points, spin-polarised): from 3.2 min to 13 min (both of those: bands at 320 k-points) on 16 vCPUs, summing to 41 min.", "BoltzTraP2, band interpolation and Boltzmann transport (16 atoms, 10 bands, 582 irreducible k-points): 6 s on 4 vCPUs (AMD EPYC).", "Together these used 11 vCPU-hours."]}}